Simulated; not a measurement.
{"formula": "C12H13N5O5", "space_group": "P2_1", "property": "electric field gradients and quadrupole couplings", "method": {"name": "r²SCAN+rVV10", "program": "dft", "known_error": "In our tests on 74 crystals, 83 quadrupole couplings of various elements lay typically 10% from the measured ones, and within 25% four times in five, though small ones can be far off."}, "notes": ["The gradients are for atoms at rest. Vzz is the tensor's principal value of largest size. A coupling is the size of eQVzz/h, for the isotope's tabulated quadrupole moment Q (Stone, IAEA, INDC(NDS)-0833, 2021). A site's number counts its element's sites in the structure's order.", "Our tests had no ²H, and no ¹⁴N in a molecule. Where water or a CH₃, NH₃ or NH₄ group turns, a measured coupling is an average, and can be far smaller.", "The remaining notes are on the crystal's structure and ground state.", "In a crystal of molecules, the gap in r²SCAN+rVV10 was typically 35 to 45% narrower than by G₀W₀ in our tests."], "caution": "Some of these results are doubtful; see the notes after them.", "values": {"sites": {"C1": {"Vzz_1e21_V_per_m2": -0.37, "asymmetry": 0.39}, "C2": {"Vzz_1e21_V_per_m2": -2.71, "asymmetry": 0.43}, "C3": {"Vzz_1e21_V_per_m2": -1.92, "asymmetry": 0.46}, "C4": {"Vzz_1e21_V_per_m2": -3.54, "asymmetry": 0.29}, "C5": {"Vzz_1e21_V_per_m2": 1.44, "asymmetry": 0.41}, "C6": {"Vzz_1e21_V_per_m2": -3.02, "asymmetry": 0.71}, "C7": {"Vzz_1e21_V_per_m2": 3.43, "asymmetry": 0.38}, "C8": {"Vzz_1e21_V_per_m2": -3.48, "asymmetry": 0.33}, "C9": {"Vzz_1e21_V_per_m2": -1.06, "asymmetry": 0.53}, "C10": {"Vzz_1e21_V_per_m2": 3.61, "asymmetry": 0.06}, "C11": {"Vzz_1e21_V_per_m2": 1.53, "asymmetry": 0.4}, "C12": {"Vzz_1e21_V_per_m2": -2.51, "asymmetry": 0.98}, "H1": {"Vzz_1e21_V_per_m2": 2.79, "asymmetry": 0.08, "isotope": "2H", "quadrupole_coupling_size_MHz": 0.193, "highest_NQR_line_MHz": 0.149}, "H2": {"Vzz_1e21_V_per_m2": 2.94, "asymmetry": 0.08, "isotope": "2H", "quadrupole_coupling_size_MHz": 0.203, "highest_NQR_line_MHz": 0.156}, "H3": {"Vzz_1e21_V_per_m2": 2.74, "asymmetry": 0.11, "isotope": "2H", "quadrupole_coupling_size_MHz": 0.19, "highest_NQR_line_MHz": 0.147}, "H4": {"Vzz_1e21_V_per_m2": 2.48, "asymmetry": 0.21, "isotope": "2H", "quadrupole_coupling_size_MHz": 0.171, "highest_NQR_line_MHz": 0.138}, "H5": {"Vzz_1e21_V_per_m2": 2.14, "asymmetry": 0.19, "isotope": "2H", "quadrupole_coupling_size_MHz": 0.148, "highest_NQR_line_MHz": 0.118}, "H6": {"Vzz_1e21_V_per_m2": 2.54, "asymmetry": 0.24, "isotope": "2H", "quadrupole_coupling_size_MHz": 0.175, "highest_NQR_line_MHz": 0.142}, "H7": {"Vzz_1e21_V_per_m2": 2.53, "asymmetry": 0.16, "isotope": "2H", "quadrupole_coupling_size_MHz": 0.175, "highest_NQR_line_MHz": 0.138}, "H8": {"Vzz_1e21_V_per_m2": 3.47, "asymmetry": 0.15, "isotope": "2H", "quadrupole_coupling_size_MHz": 0.24, "highest_NQR_line_MHz": 0.188}, "H9": {"Vzz_1e21_V_per_m2": 3.14, "asymmetry": 0.14, "isotope": "2H", "quadrupole_coupling_size_MHz": 0.217, "highest_NQR_line_MHz": 0.17}, "H10": {"Vzz_1e21_V_per_m2": 2.87, "asymmetry": 0.04, "isotope": "2H", "quadrupole_coupling_size_MHz": 0.199, "highest_NQR_line_MHz": 0.151}, "H11": {"Vzz_1e21_V_per_m2": 3.9, "asymmetry": 0.12, "isotope": "2H", "quadrupole_coupling_size_MHz": 0.269, "highest_NQR_line_MHz": 0.21}, "H12": {"Vzz_1e21_V_per_m2": 1.96, "asymmetry": 0.28, "isotope": "2H", "quadrupole_coupling_size_MHz": 0.136, "highest_NQR_line_MHz": 0.111}, "H13": {"Vzz_1e21_V_per_m2": 2.9, "asymmetry": 0.09, "isotope": "2H", "quadrupole_coupling_size_MHz": 0.2, "highest_NQR_line_MHz": 0.155}, "O1": {"Vzz_1e21_V_per_m2": -10.7, "asymmetry": 0.89, "isotope": "17O", "quadrupole_coupling_size_MHz": 6.61, "highest_NQR_line_MHz": 1.78}, "O2": {"Vzz_1e21_V_per_m2": 13.4, "asymmetry": 0.51, "isotope": "17O", "quadrupole_coupling_size_MHz": 8.3, "highest_NQR_line_MHz": 2.38}, "O3": {"Vzz_1e21_V_per_m2": 13.6, "asymmetry": 0.5, "isotope": "17O", "quadrupole_coupling_size_MHz": 8.43, "highest_NQR_line_MHz": 2.42}, "O4": {"Vzz_1e21_V_per_m2": -10.4, "asymmetry": 0.99, "isotope": "17O", "quadrupole_coupling_size_MHz": 6.43, "highest_NQR_line_MHz": 1.7}, "O5": {"Vzz_1e21_V_per_m2": -13.7, "asymmetry": 0.8, "isotope": "17O", "quadrupole_coupling_size_MHz": 8.47, "highest_NQR_line_MHz": 2.32}, "N1": {"Vzz_1e21_V_per_m2": -7.51, "asymmetry": 0.23, "Vzz_axis": "at 55° to its shortest bond (to C)", "isotope": "14N", "quadrupole_coupling_size_MHz": 3.71, "highest_NQR_line_MHz": 3.0}, "N2": {"Vzz_1e21_V_per_m2": -3.72, "asymmetry": 0.9, "Vzz_axis": "at 90° to the line to its nearest atom, an H", "isotope": "14N", "quadrupole_coupling_size_MHz": 1.84, "highest_NQR_line_MHz": 1.79}, "N3": {"Vzz_1e21_V_per_m2": -6.74, "asymmetry": 0.35, "Vzz_axis": "at 49° to its shortest bond (to C)", "isotope": "14N", "quadrupole_coupling_size_MHz": 3.33, "highest_NQR_line_MHz": 2.79}, "N4": {"Vzz_1e21_V_per_m2": 4.31, "asymmetry": 0.91, "Vzz_axis": "at 86° to the line to its nearest atom, an H", "isotope": "14N", "quadrupole_coupling_size_MHz": 2.13, "highest_NQR_line_MHz": 2.08}, "N5": {"Vzz_1e21_V_per_m2": -6.2, "asymmetry": 0.54, "Vzz_axis": "at 88° to the line to its nearest atom, an H", "isotope": "14N", "quadrupole_coupling_size_MHz": 3.06, "highest_NQR_line_MHz": 2.71}}}, "structure": {"cell": {"a": 6.862, "b": 14.864, "c": 6.926, "beta": 118.55}, "sites": [["C", "2a", 0.0128, 0, 0.3262], ["C", "2a", 0.008, 0.716, 0.5919], ["C", "2a", 0.0287, 0.7676, 0.3076], ["C", "2a", 0.044, 0.5254, 0.8909], ["C", "2a", 0.1101, 0.067, 0.0618], ["C", "2a", 0.1477, 0.8358, 0.1004], ["C", "2a", 0.1489, 0.4533, 0.6258], ["C", "2a", 0.2306, 0.0182, 0.4954], ["C", "2a", 0.2315, 0.7764, 0.4991], ["C", "2a", 0.3232, 0.0825, 0.2314], ["C", "2a", 0.3858, 0.0588, 0.4471], ["C", "2a", 0.4057, 0.8194, 0.4833], ["H", "2a", 0.0648, 0.1876, 0.3139], ["H", "2a", 0.0615, 0.0852, 0.8934], ["H", "2a", 0.1291, 0.8617, 0.9462], ["H", "2a", 0.1536, 0.9686, 0.6975], ["H", "2a", 0.2769, 0.2102, 0.7317], ["H", "2a", 0.2819, 0.3729, 0.3818], ["H", "2a", 0.3304, 0.4762, -0.0072], ["H", "2a", 0.3441, 0.3127, 0.201], ["H", "2a", 0.3836, 0.7066, 0.9555], ["H", "2a", 0.4441, 0.1134, 0.1936], ["H", "2a", 0.4182, 0.6212, 0.1019], ["H", "2a", 0.4713, 0.883, 0.2534], ["H", "2a", 0.4468, 0.5692, 0.4222], ["O", "2a", 0.0928, 0.4338, 0.4273], ["O", "2a", 0.2493, 0.5107, 0.0571], ["O", "2a", 0.2905, 0.996, 0.7041], ["O", "2a", 0.3376, 0.433, 0.7854], ["O", "2a", 0.4618, 0.6837, 0.1075], ["N", "2a", 0.0197, 0.2951, 0.896], ["N", "2a", 0.1108, 0.2282, 0.6292], ["N", "2a", 0.2156, 0.7435, 0.6763], ["N", "2a", 0.349, 0.8492, 0.2766], ["N", "2a", 0.392, 0.3336, 0.3565]], "relaxed_in": "r²SCAN+rVV10", "starting_structure": "a measured one from the Crystallography Open Database"}, "ground_state": {"method": "r²SCAN+rVV10", "program": "dft", "energy_above_hull_meV_per_atom": 157, "magnetic_order": "none"}, "notes_on_the_results": {"notes": ["By Löwdin's projections, N1's p orbital along the axis of Vzz holds 1.58 electrons, and the two across it 1.18 each on average; N3's p orbital along the axis of Vzz holds 1.54 electrons, and the two across it 1.20 each on average; N5's p orbital along the axis of Vzz holds 1.60 electrons, and the two across it 1.30 each on average. These counts move charge from anions to cations, so they compare only between sites with like neighbours, and to about 0.03 electron. In our tests such counts followed large changes of a gradient, but not always those of about 10%.", "Where the asymmetry is near 1, Vzz's sign and axis say little."]}, "run_times": {"this_property": ["r²SCAN+rVV10 single point with electric field gradients (70 atoms, 64 k-points): 50 s on 16 vCPUs (Intel Xeon).", "r²SCAN+rVV10 single point (70 atoms, 64 k-points): 1.9 min on 16 vCPUs (Intel Xeon).", "Together these used 43 vCPU-minutes."]}}